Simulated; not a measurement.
{"formula": "Ta4AlC3", "space_group": "P6_3/mmc", "property": "a calculation that gave no result", "of": "the optical frequencies, with the atoms that move in each", "method": {"name": "lattice dynamics at Γ, starting from the crystal as relaxed in optB86b-vdW", "program": "VASP 6.6.1", "in_general": "The harmonic frequencies at the zone centre of the primitive cell are calculated in the ground state's own method and magnetic order, for a metal or an insulator. They leave out the longitudinal shift, anharmonicity and the rest of the zone, so they can't show that a crystal is stable. Against 15 or more crystals' measurements, r²SCAN's and HSE06's highest frequency was typically 2 or 3% off, more if soft. Our DFT code gives the force constants, or VASP the forces on displaced atoms, from which our own scripts take them. The scripts impose the crystal's symmetry and the acoustic sum rule, and find the modes.", "caveats": ["Two forms have this group. This is β, with some Ta in trigonal prisms of C, and α is calculated apart."]}, "notes": ["Its times may leave out other runs that it had begun."], "structure": {"cell": {"a": 3.089, "c": 24.627}, "sites": [["Ta", "4f", "1/3", "2/3", 0.0547], ["Ta", "4f", "1/3", "2/3", 0.6594], ["Al", "2c", "1/3", "2/3", 0.25], ["C", "2a", 0, 0, 0], ["C", "4e", 0, 0, 0.1103]], "relaxed_in": "optB86b-vdW", "starting_structure": "a calculated one from the Materials Project"}, "notes_on_the_results": {"notes": ["VASP's energy converged, but its forces still moved by over 0.0005 eV/Å between restarts, which our script counted as an unconverged SCF. That test of ours is probably too strict here."]}, "run_times": {"this_calculation": ["VASP, optB86b-vdW forces in one displaced cell for Γ phonons, 6 runs (16 atoms, 512 k-points): 7.7 to 17 min each on 16 vCPUs (AMD EPYC), summing to 76 min.", "VASP, optB86b-vdW forces in one displaced cell for Γ phonons, with its SCF unconverged (16 atoms, 512 k-points): 18 min on 16 vCPUs (AMD EPYC).", "Together these used 25 vCPU-hours."]}}